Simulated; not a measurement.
{"material": "amorphous SiO₂/largely crystalline HfO₂ with an oxide layer of Mo, at 10.9×10¹⁴ cations/cm²", "family": "thinner and thicker dipole layers between amorphous silica and largely crystalline hafnia", "design": {"dopant": "Mo", "codopant": null, "share": 50, "cations": 12}, "added_cations_1e14_per_cm2": {"Mo": 10.88}, "method": "Learned potentials made this structure. NEP89 quenched the two films, and PET-MAD relaxed them, and then, with every mass set to 25 u, melted the middle of the stack at 5000 K, held it at 3200 K for 4.5 ps, cooled it to 1400 K in 9 ps and then to 100 K, and relaxed it. r²SCAN at 500 eV (PAW, Γ point, dipole correction) then relaxed it for up to 12 steps, towards 0.12 eV/Å. Atoms tagged 0 stayed where the potentials put them, and those tagged 2 moved as one body. The undoped stacks' and crystalline oxides' values were calculated beforehand in the DFT code, with the same PAW files. A threshold shift is the vacuum step of a blank, which is the same stack with a layer of HfO₂, less this stack's. The blank's layer has as many cations as this one. What HSE06 adds to the blank is taken from a blank with eight. No cell was tested for whether bonds still join the silica to the hafnia.", "check_against_measurements": "At this dose the method failed its check. With La, Al and Y, mean shifts from the blank were 0.37 V off, where predicting no shift gives 0.29, though the three came out in the measured order. From the stack with no layer, which wasn't the check's zero, they were 0.20 V off. The measured values were interpolated or scaled from other doses, and the other elements and quantities are unchecked at this one. No measured shift was compared for Mo.", "limits": "There is no silicon channel, gate metal or fixed charge, and the layer was put at the interface by hand. The potentials have no explicit long-range electrostatics. PET-MAD's energies favour large dipoles more than r²SCAN's do, so it probably exaggerates differences between layers. The slab's free faces can set its gap. The melt's height is fixed by an assumed volume for each oxide, which the added thickness mostly repeats.", "note": "This is one small glass. Its step scatters from glass to glass by 0.6 to 1.2 V, depending on the layer, so only the mean of many is a prediction. A state's shares are as the DFT code divides it among the atoms, and another division would give other shares.", "zero_of_the_shifts": "The blank only adds HfO₂ to HfO₂, which should shift nothing, yet its vacuum step lies 0.41 ± 0.05 V from that of the stack with no layer, for an unknown cause. So the zero of these shifts is unsure by about that much, and those from the blank were mostly more negative than the measured ones.", "threshold_shift_of_all_cells_V": {"mean": -0.455, "standard_error": 0.092, "cells": 126, "mean_from_the_stack_with_no_layer": -0.041}, "r2SCAN": {"vacuum_step_hafnia_less_silica_eV": -1.84, "slab_gap_eV": 2.2, "highest_filled_state_shares": {"Si": 0.0, "O": 0.96, "Hf": 0.01, "Mo": 0.03}, "lowest_empty_state_shares": {"Si": 0.0, "O": 0.38, "Hf": 0.04, "Mo": 0.59}, "threshold_shift_V": 0.182, "largest_force_left_eV_per_angstrom": 0.922, "dopants": {"Mo": {"effective_coordination_number": 4.04, "oxygen_bond_angstrom": 1.796, "share_of_its_oxygens_on_Si": 0.04, "share_of_its_oxygens_on_Hf": 0.59}}, "Si_O_Si_bridges": 47, "oxygens_on_one_Si": 2, "O_O_bonds": 0}, "structure_from_the_learned_potentials": {"cell_angstrom": [10.5, 10.5, 33.0], "elements": "Si O Si Si Si O O O O Si O O Si O O O O O Si O O Si O O Si Si O Si O Si O O O O Si O O Si O Si O O O Si Si O Si Si Si O Si O O O Si O O O O O O O O Si O O O O O Si O O Hf O Hf O O O O O O Hf O O O Hf Hf O Hf O O Hf Hf Hf O O Hf O Hf O O Hf Hf Hf O Hf O O O Hf O O Hf Hf Hf O O O O O O Hf O O Hf O O O O O O O O O O Hf O O Hf Hf O O O O O Mo O O O Mo O O O O Mo O O O O O O Mo Mo Mo O O O Mo O O O O O O Mo O Mo Mo O Mo O O O O O O O O O O O Mo", "tags": "000010011100010000011100110110011101101110000110110000111001101111001000221212122212212122222111211121122122221122122121122111222221111112111111111111111111111111111111111111111111111111111111", "positions_angstrom": [[8.664, 9.329, 6.289], [10.185, 8.838, 6.228], [7.684, 6.596, 6.142], [7.259, 2.282, 8.568], [7.787, 8.796, 11.669], [2.057, 10.131, 6.21], [5.978, 1.662, 7.774], [2.645, 5.409, 11.192], [4.461, 6.836, 12.431], [2.8, 2.382, 9.123], [9.453, 3.037, 5.295], [3.985, 9.291, 7.685], [4.941, 5.082, 6.315], [10.02, 10.335, 9.466], [10.035, 4.465, 7.544], [1.264, 8.725, 8.274], [8.048, 9.364, 7.809], [1.68, 3.224, 8.342], [7.469, 8.053, 8.609], [3.495, 9.375, 12.538], [3.686, 7.384, 9.816], [1.947, 9.781, 12.214], [6.226, 5.941, 5.799], [8.746, 0.332, 5.679], [5.276, 4.347, 9.222], [3.987, 6.27, 10.991], [8.416, 2.32, 7.453], [9.106, 0.71, 10.488], [4.176, 3.176, 9.356], [5.539, 1.998, 6.229], [4.389, 0.881, 5.958], [0.318, 6.101, 12.329], [0.01, 7.906, 10.454], [7.84, 1.412, 9.786], [3.386, 0.126, 7.0], [2.228, 2.01, 10.568], [0.448, 4.855, 9.998], [2.026, 5.938, 6.163], [8.47, 10.264, 11.629], [4.903, 9.726, 11.77], [6.767, 3.715, 9.133], [6.88, 1.986, 5.306], [7.811, 8.13, 5.541], [4.512, 8.522, 8.987], [0.859, 4.606, 8.458], [10.089, 1.78, 11.185], [1.096, 2.041, 11.713], [1.22, 8.806, 6.652], [1.12, 4.981, 11.485], [5.2, 5.326, 10.486], [9.922, 4.499, 5.916], [8.8, 5.603, 5.52], [1.813, 5.718, 7.764], [5.887, 7.891, 8.468], [10.374, 7.628, 12.066], [1.081, 3.559, 12.284], [6.272, 8.973, 12.258], [4.932, 5.23, 7.919], [3.539, 5.602, 5.697], [1.83, 9.765, 10.591], [1.586, 0.814, 12.696], [0.9, 5.006, 5.399], [4.825, 9.636, 10.162], [0.641, 9.174, 9.668], [7.761, 8.161, 10.176], [8.821, 7.866, 12.509], [4.967, 3.49, 6.005], [1.839, 7.519, 5.91], [0.874, 8.705, 12.775], [8.409, 1.913, 5.882], [7.998, 6.759, 7.757], [3.024, 1.074, 8.243], [6.197, 5.218, 26.179], [7.309, 3.468, 25.888], [4.39, 10.419, 23.619], [10.03, 10.466, 25.691], [10.484, 10.267, 22.209], [7.64, 1.719, 27.702], [7.121, 8.515, 20.305], [4.831, 1.716, 27.654], [10.029, 3.461, 25.687], [3.533, 10.466, 27.277], [2.984, 4.124, 16.821], [2.061, 10.465, 25.885], [7.31, 10.47, 25.889], [6.117, 0.475, 16.501], [0.945, 1.715, 26.168], [5.888, 5.173, 24.099], [0.947, 8.716, 26.17], [2.389, 8.717, 27.7], [2.388, 1.718, 27.694], [8.785, 3.466, 27.275], [0.947, 5.214, 26.169], [9.851, 3.573, 23.6], [5.885, 6.863, 22.229], [0.547, 8.776, 24.053], [6.198, 8.72, 26.177], [1.78, 8.999, 20.35], [9.79, 6.954, 23.598], [0.662, 5.252, 24.031], [4.781, 10.468, 25.694], [4.463, 6.986, 23.591], [1.896, 5.313, 22.15], [8.784, 10.468, 27.277], [7.642, 5.217, 27.705], [1.573, 0.054, 19.185], [10.083, 1.717, 27.647], [4.831, 5.217, 27.653], [2.059, 6.966, 25.887], [6.195, 1.719, 26.178], [3.292, 8.668, 23.839], [4.318, 10.0, 16.034], [3.534, 6.965, 27.279], [3.531, 3.466, 27.278], [7.011, 8.584, 22.336], [10.028, 6.965, 25.687], [4.831, 8.715, 27.65], [3.369, 5.224, 23.599], [2.388, 5.216, 27.699], [4.416, 8.437, 19.789], [3.195, 7.103, 21.842], [8.787, 6.966, 27.278], [7.641, 8.722, 27.704], [0.844, 1.868, 23.892], [4.577, 3.509, 23.57], [8.404, 3.498, 22.232], [4.78, 6.966, 25.694], [10.083, 5.214, 27.644], [4.78, 3.466, 25.695], [2.06, 3.468, 25.882], [10.083, 8.711, 27.646], [7.898, 1.397, 16.898], [5.964, 1.613, 23.839], [8.452, 7.008, 21.901], [7.136, 5.27, 20.334], [1.846, 8.68, 22.302], [8.871, 1.569, 23.834], [7.309, 6.969, 25.894], [7.158, 1.914, 22.089], [7.154, 5.224, 22.394], [2.649, 0.138, 22.417], [9.802, 8.379, 19.654], [7.916, 10.466, 22.315], [5.86, 8.735, 24.101], [2.047, 1.76, 17.867], [1.994, 1.967, 22.378], [7.039, 4.205, 17.818], [5.0, 0.814, 12.185], [3.441, 1.816, 23.827], [3.145, 2.465, 16.684], [0.043, 1.828, 15.962], [5.226, 9.661, 21.914], [7.897, 6.714, 15.117], [8.635, 5.306, 23.858], [8.143, 7.994, 16.186], [5.958, 1.094, 20.674], [0.697, 3.611, 22.095], [9.321, 5.708, 19.406], [2.054, 5.667, 20.135], [9.654, 3.392, 18.143], [2.128, 8.408, 15.152], [3.2, 8.602, 16.416], [8.493, 7.34, 19.7], [8.026, 4.145, 19.174], [8.551, 8.7, 23.864], [4.795, 2.043, 17.159], [2.924, 5.372, 14.337], [5.138, 10.148, 19.925], [9.763, 8.477, 16.077], [3.632, 0.461, 19.596], [10.195, 0.522, 18.515], [0.662, 6.963, 22.157], [4.55, 7.381, 15.631], [1.39, 1.488, 20.784], [4.592, 1.933, 13.6], [4.633, 3.409, 12.824], [9.595, 1.779, 17.363], [3.396, 6.79, 19.597], [2.15, 9.539, 17.572], [9.464, 10.342, 23.584], [5.622, 5.032, 14.541], [3.065, 7.164, 17.85], [3.176, 1.952, 14.797], [7.071, 9.431, 15.709], [6.017, 10.182, 18.346], [7.806, 7.425, 17.961], [5.948, 1.705, 14.689], [4.658, 5.702, 19.558], [7.82, 2.582, 19.979], [5.879, 3.576, 22.08], [3.129, 3.338, 21.932], [4.413, 6.169, 14.244]]}, "structure_after_r2SCAN": {"cell_angstrom": [10.5, 10.5, 33.0], "elements": "Si O Si Si Si O O O O Si O O Si O O O O O Si O O Si O O Si Si O Si O Si O O O O Si O O Si O Si O O O Si Si O Si Si Si O Si O O O Si O O O O O O O O Si O O O O O Si O O Hf O Hf O O O O O O Hf O O O Hf Hf O Hf O O Hf Hf Hf O O Hf O Hf O O Hf Hf Hf O Hf O O O Hf O O Hf Hf Hf O O O O O O Hf O O Hf O O O O O O O O O O Hf O O Hf Hf O O O O O Mo O O O Mo O O O O Mo O O O O O O Mo Mo Mo O O O Mo O O O O O O Mo O Mo Mo O Mo O O O O O O O O O O O Mo", "tags": "000010011100010000011100110110011101101110000110110000111001101111001000221212122212212122222111211121122122221122122121122111222221111112111111111111111111111111111111111111111111111111111111", "positions_angstrom": [[8.664, 9.329, 6.289], [10.185, 8.838, 6.228], [7.684, 6.596, 6.142], [7.259, 2.282, 8.568], [7.854, 8.81, 11.656], [2.057, 10.131, 6.21], [5.978, 1.662, 7.774], [2.675, 5.407, 11.222], [4.47, 6.937, 12.347], [2.806, 2.386, 9.124], [9.453, 3.037, 5.295], [3.985, 9.291, 7.685], [4.941, 5.082, 6.315], [10.047, 10.358, 9.441], [10.035, 4.465, 7.544], [1.264, 8.725, 8.274], [8.048, 9.364, 7.809], [1.68, 3.224, 8.342], [7.469, 8.053, 8.609], [3.586, 9.51, 12.479], [3.636, 7.41, 9.785], [2.009, 9.832, 12.228], [6.226, 5.941, 5.799], [8.746, 0.332, 5.679], [5.281, 4.354, 9.219], [3.976, 6.302, 10.942], [8.416, 2.32, 7.453], [9.142, 0.738, 10.466], [4.182, 3.184, 9.361], [5.539, 1.998, 6.229], [4.389, 0.881, 5.958], [0.362, 6.12, 12.344], [0.059, 7.941, 10.478], [7.848, 1.419, 9.786], [3.386, 0.126, 7.0], [2.255, 2.026, 10.581], [0.471, 4.874, 10.002], [2.026, 5.938, 6.163], [8.532, 10.279, 11.61], [5.005, 9.803, 11.743], [6.769, 3.718, 9.124], [6.88, 1.986, 5.306], [7.811, 8.13, 5.541], [4.512, 8.522, 8.987], [0.859, 4.606, 8.458], [10.117, 1.822, 11.149], [1.116, 2.059, 11.72], [1.22, 8.806, 6.652], [1.136, 4.991, 11.489], [5.198, 5.382, 10.443], [9.922, 4.499, 5.916], [8.8, 5.603, 5.52], [1.813, 5.718, 7.764], [5.887, 7.891, 8.468], [10.449, 7.656, 12.085], [1.1, 3.578, 12.293], [6.339, 8.991, 12.244], [4.932, 5.23, 7.919], [3.539, 5.602, 5.697], [1.848, 9.802, 10.603], [1.551, 0.832, 12.713], [0.9, 5.006, 5.399], [4.88, 9.645, 10.143], [0.672, 9.206, 9.673], [7.797, 8.156, 10.171], [8.893, 7.904, 12.517], [4.967, 3.49, 6.005], [1.839, 7.519, 5.91], [0.997, 8.689, 12.802], [8.409, 1.913, 5.882], [7.998, 6.759, 7.757], [3.024, 1.074, 8.243], [7.079, 6.05, 25.982], [8.191, 4.3, 25.691], [5.271, 11.246, 23.423], [10.912, 11.298, 25.494], [11.388, 11.128, 21.993], [8.522, 2.551, 27.505], [7.978, 9.391, 20.128], [5.713, 2.548, 27.457], [10.911, 4.293, 25.49], [4.415, 11.297, 27.08], [4.474, 4.92, 16.815], [2.943, 11.297, 25.688], [8.193, 11.302, 25.692], [7.178, 0.897, 16.135], [1.828, 2.547, 25.971], [6.793, 5.972, 23.891], [1.829, 9.547, 25.973], [3.271, 9.548, 27.503], [3.27, 2.55, 27.497], [9.667, 4.297, 27.078], [1.829, 6.046, 25.972], [10.736, 4.375, 23.407], [6.801, 7.694, 22.058], [1.436, 9.637, 23.842], [7.08, 9.552, 25.98], [2.687, 9.932, 20.144], [10.691, 7.796, 23.4], [1.55, 6.087, 23.831], [5.663, 11.3, 25.498], [5.351, 7.826, 23.393], [2.804, 6.14, 21.971], [9.666, 11.3, 27.08], [8.524, 6.048, 27.508], [2.698, 0.972, 18.947], [10.965, 2.548, 27.45], [5.714, 6.049, 27.456], [2.941, 7.797, 25.69], [7.077, 2.551, 25.981], [4.176, 9.496, 23.644], [5.309, 10.497, 15.606], [4.416, 7.796, 27.082], [4.413, 4.297, 27.081], [7.9, 9.446, 22.169], [10.91, 7.796, 25.49], [5.713, 9.547, 27.453], [4.271, 6.06, 23.424], [3.27, 6.047, 27.502], [5.319, 9.176, 19.655], [4.087, 7.925, 21.659], [9.669, 7.798, 27.081], [8.523, 9.554, 27.507], [1.703, 2.634, 23.702], [5.486, 4.339, 23.359], [9.306, 4.31, 22.029], [5.662, 7.798, 25.497], [10.965, 6.046, 27.447], [5.662, 4.298, 25.498], [2.942, 4.299, 25.685], [10.965, 9.543, 27.449], [8.905, 1.895, 16.646], [6.845, 2.454, 23.618], [9.358, 7.87, 21.69], [8.065, 6.145, 20.131], [2.748, 9.521, 22.072], [9.732, 2.418, 23.644], [8.191, 7.801, 25.697], [8.072, 2.717, 21.876], [8.048, 6.038, 22.182], [3.53, 0.978, 22.264], [10.635, 9.219, 19.459], [8.86, 11.286, 22.148], [6.746, 9.565, 23.914], [3.247, 2.579, 17.5], [2.907, 2.811, 22.194], [7.802, 5.042, 17.639], [5.262, 0.882, 12.149], [4.313, 2.669, 23.644], [4.415, 3.292, 16.4], [0.949, 2.702, 15.688], [6.133, 10.544, 21.738], [8.65, 6.931, 15.204], [9.532, 6.146, 23.629], [9.013, 8.332, 16.067], [7.18, 1.71, 20.33], [1.61, 4.408, 21.934], [10.245, 6.552, 19.178], [2.987, 6.463, 19.964], [10.412, 4.239, 17.791], [2.793, 9.342, 15.02], [4.036, 9.32, 16.132], [9.383, 8.124, 19.572], [8.892, 4.999, 18.912], [9.47, 9.545, 23.684], [5.989, 2.582, 16.765], [3.088, 5.72, 14.52], [6.217, 10.836, 19.657], [10.662, 8.63, 15.953], [4.742, 1.259, 19.412], [11.315, 1.468, 18.264], [1.56, 7.805, 21.958], [4.985, 7.799, 15.286], [2.432, 2.371, 20.553], [5.577, 2.267, 13.306], [5.983, 3.519, 12.261], [10.523, 2.583, 17.087], [4.331, 7.574, 19.374], [3.287, 10.377, 17.397], [10.404, 11.192, 23.395], [5.748, 5.173, 14.381], [3.914, 7.95, 17.658], [4.258, 2.743, 14.512], [8.106, 9.811, 15.417], [6.905, 10.712, 17.994], [8.563, 8.147, 17.882], [7.019, 1.875, 14.233], [5.576, 6.47, 19.268], [8.717, 3.484, 19.766], [6.784, 4.374, 21.845], [4.043, 4.197, 21.75], [4.595, 6.401, 14.166]]}, "run_times": ["melt and quench of 2 cells with the learned potential PET-MAD, 64 runs (192 atoms): 2,609 to 7,186 s each on 4 vCPUs (AMD EPYC, Intel Xeon).", "r²SCAN relaxation, 127 runs (192 atoms): 134 to 1,825 s each on 16 vCPUs (AMD EPYC, Intel Xeon).", "HSE06 single point, 4 runs (192 atoms): 673 to 874 s each on 16 vCPUs (AMD EPYC)."]}